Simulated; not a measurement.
{"formula": "SrMn2As2", "space_group": "I4/mmm", "property": "band gap and magnetic moments under pressure", "method": {"name": "r²SCAN, from cells of slightly less and more volume with the shape and atoms relaxed, at 0 K", "program": "dft", "known_error": "In our tests of r²SCAN on nine mostly stiff crystals without moments, the gap's dE/d ln V was on average 1.0 eV from the measured one and its dE/dP 7 meV per GPa, though a soft crystal's error per GPa can be many times that, and those tests say nothing of a magnet's slopes."}, "notes": ["The remaining notes are on the crystal's structure and ground state.", "r²SCAN can choose the wrong magnetic order, or give one to a crystal that really has none."], "caution": "The crystal's structure or ground state is in some doubt; see the notes after the results.", "values": {"gap_slope_with_pressure_meV_per_GPa": -46.1, "gap_slope_with_log_volume_eV": 2.34, "least_direct_gap_slope_with_log_volume_eV": 1.56, "log_moment_slope_with_log_volume": 0.35, "hydrostatic_bulk_modulus_GPa": 50.7}, "structure": {"cell": {"a": 4.085, "c": 13.083}, "sites": [["Sr", "2a", 0, 0, 0], ["Mn", "4d", 0, 0.5, 0.25], ["As", "4e", 0, 0, 0.3651]], "relaxed_in": "r²SCAN", "starting_structure": "a calculated one from the Open Quantum Materials Database"}, "ground_state": {"method": "r²SCAN", "program": "dft", "energy_above_hull_meV_per_atom": 0, "band_gap_eV": 0.52, "magnetic_order": "antiferromagnetic"}, "notes_on_the_results": {"notes": ["With 2% less and more volume (steps of 0.02 in ln V), and the shape and atoms relaxed, in the same magnetic order, the pressure changes by +1.05 and −0.98 GPa, which is a bulk modulus of 50.7 GPa. Each 1% of volume changes a by 0.30% and c by 0.41%.", "The r²SCAN gap changes by −47 meV when squeezed and by +46 meV when stretched, so dE/d ln V is 2.34 eV and dE/dP is −46.1 meV per GPa.", "The least direct gap changes by −31 meV when squeezed and by +31 meV when stretched, so its dE/d ln V is 1.56 eV and its dE/dP is −30.8 meV per GPa.", "The integral of the spin density's size, which is 1.74 μB per atom, changes by −0.71% when squeezed and by +0.68% when stretched, so d ln m/d ln V is 0.35.", "The remaining notes are on the crystal's structure and ground state.", "Without a U, the gap in r²SCAN of a compound with moments on an open d shell can be several times too narrow."]}, "run_times": {"this_property": ["r²SCAN relaxation in a fixed cell, 5 runs (5 atoms, 400 k-points, spin-polarised): from 7 s (1 step) to 13 s (3 steps) on 16 vCPUs (AMD EPYC), summing to 49 s.", "r²SCAN single point with band energies, 3 runs (5 atoms, 400 k-points, spin-polarised): from 23 s to 26 s (both of those: bands at 42 k-points) on 4 vCPUs (AMD EPYC), summing to 73 s.", "Together these used 18 vCPU-minutes."]}}